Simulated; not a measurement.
{"property": "core-level binding energies and their shifts (XPS)", "surface": "bare Rh(111)", "species": "RuO4 (ruthenium tetroxide), after a reaction on the surface. It is split into O3Ru (bonded to the surface's Rh) and O (bonded to the surface's Rh). Within the adsorbate 1 Ru–O bond opened.", "structure_from": "r²SCAN+rVV10 in our DFT code relaxed it, after a search with a learned potential. That search was for the whole adsorbate and met this product on the way, so other products may lie lower, and the barrier to it wasn't calculated. In that functional it lies at -4.09 eV from the clean slab and the free adsorbate.", "series": ["Core levels of the products of the adsorption of compounds of Ru on bare Rh(111), changing the ligands", "Core levels of the products of the adsorption of RuO4 on the close-packed faces of bare metals, changing the metal"], "slab": "The slab was cut from the bulk crystal, with 4 atomic layers. The lowest 2 are held at the bulk's places. Here its cell has 64 Rh, Ru and 4 O in all, on 0.99 nm², which makes 1.01 of the added species per nm².", "definition": "A binding energy is the energy that takes one electron out of that atom's core shell, with the other electrons relaxed and the nuclei held, as in the main line of an X-ray photoelectron spectrum (XPS). It counts from the Fermi level. For a shift from a gas, the clean face's work function is added. A shift is this line less the other, so that a positive one is a higher binding energy. Its initial-state part is the change in the depth of the shell's Kohn–Sham level without a hole, and its final-state part is the rest, which is negative where the hole is better screened. Satellites, multiplets and vibrations are left out.", "method": "Plane-wave PAW DFT in VASP 6.6.1, in r²SCAN, RPBE and PBEsol, all on that one structure, with a cutoff of 450 eV, real-space projectors, Gaussian smearing of 0.15 eV, a Γ-centred 3×3 mesh, and the Coulomb kernel cut off across the vacuum. The PAW files are Rh, Ru and O. Each energy is the difference of two self-consistent total energies, with and without the hole (ΔSCF). The hole is spherical and has no spin, and the rest of the core is frozen. The runs have no spin. The electron goes to the Fermi level. Our own classical correction, for a charge and its mirror image with the calculated dipole, takes out the repulsion of the hole's periodic images. Charges are Bader's, from critic2, and count the hole's own. They're only a rough guide to a shift, since a hole makes its atom's basin swell, and the border between two atoms of one element moves easily. So a species' gain of Bader electrons overstates what the hole draws from the slab, most of all where its atom is bonded to the surface. A bond here is a distance within about 0.4 Å of the sum of two covalent radii.", "scale": "The calculation gives only differences, so each functional is made to match one measured line of each element, which no shift depends on: Ru 3d5/2 at 280 eV from the Fermi level in ruthenium (as given by the X-Ray Data Booklet); O 1s at 539.9 eV in H2O gas (as given by Ozaki et al., 2016); Rh 3d5/2 at 307.2 eV from the Fermi level in rhodium (as given by the X-Ray Data Booklet).", "known_errors": "Our lab check was on faces of metals, clean and with atoms or small molecules. r²SCAN missed 19 measured shifts of the substrate's own top atoms by 0.07 eV on average, or 20% of their mean size (RPBE by 0.06 eV and PBEsol by 0.06 eV), and by 0.1 at most, and had the right sign in 15 of the 15 of 0.2 eV or more. It missed 34 binding energies by 0.20 eV on average, or 0.05% (RPBE by 0.26 eV and PBEsol by 0.27 eV), and by 0.7 at most. In a change of those from one species or surface to another it missed by 0.29 eV, or 23% of the changes' mean size. That met our own marks. It had no case like this one, with such a species on this sort of substrate, so these values' errors may be larger. A transition metal's own line in a compound is less sure: r²SCAN missed 6 measured shifts of Ti, Cr, Fe and Co between gases by 0.45 eV on average, or 18% (HSE06 by 0.30 eV). The scale of Ru is set in a metallic crystal, and carries over to other materials less well. On such scales r²SCAN's binding energies of gases were off from measurements by -0.1 to +0.1 eV for Sn, -1.2 to -0.3 eV for Ti, -1.1 to -0.3 eV for Cr, +0.3 to +0.4 eV for Fe and +0.2 to +0.9 eV for Co (at most 0.3%), and no other element was tested. A distance between such a line and another element's has that error too, and shifts between like compounds should be surer. On the molecules by which we chose the PAW files, r²SCAN's shifts differed on average from those of all-electron PySCF, whose whole core relaxes, by 0.34 eV for Ru (5%; 3 molecules; 0.07 eV in the final-state part alone) and 0.03 eV for O (2%; 8 molecules; 0.05 eV in the final-state part alone). No all-electron calculation has tested the frozen core of Rh. In tests on Al, Cu or Ru, a line moved by 0.02 eV on average and 0.07 at most with the holes twice as far apart, at the same coverage (6 holes, in PBEsol); by 0.01 eV on average and 0.02 at most with a finer k-mesh (6 holes, in PBEsol); by 0.04 eV on average and 0.14 at most with a cutoff of 600 eV and exact projectors (6 holes, in r²SCAN). At the top of a tall species the holes' distance moved one by 0.11 eV. No thicker slab of a metal was tested. No shift of a surface species from a free molecule was checked against measurements, and such a one also has the error of the face's vacuum level. The lines are for this coverage, and include the field of the species in the other cells. In three PBEsol tests outside metals, a quarter of the coverage moved a line by 0.14 to 0.37 eV, or 14 to 27% of the species' change to the vacuum level. A line also depends on its structure: bonds 0.02 Å shorter moved one molecule's Hf 4f by 0.22 eV.", "substrate": {"about": "Its own lines are of a hole in a supercell of 64 atoms of the bulk crystal, at the slab's calculated lattice. The scales' crystals have lattices of their own, so even a pure metal's line can differ a little from the one that sets its scale.", "binding_energy_eV": {"Rh 3d5/2": {"r²SCAN": 307.22, "RPBE": 307.22, "PBEsol": 307.22}}, "clean_face's_work_function_eV": {"r²SCAN": 5.14, "RPBE": 4.97, "PBEsol": 5.29}, "work_function_with_the_species_in_r²SCAN_eV": 5.7}, "lines": [{"line": "Ru 3d5/2", "atom": "Ru1", "which_is": "Ru in O3Ru, bonded to 3 O, and to Rh of the surface", "atoms_like_it_with_itself": 1, "bond_lengths_ang": {"O": [1.67, 1.8, 1.81], "surface Rh": [2.62]}, "height_over_the_clean_face's_outermost_heavy_atom_ang": 2.3, "binding_energy_eV": {"r²SCAN": 281.95, "RPBE": 281.77, "PBEsol": 281.74}, "shifts": [{"from": "free RuO4's Ru bonded to 4 O", "eV": {"r²SCAN": -8.56, "RPBE": -8.14, "PBEsol": -7.82}, "initial-state_part_in_r²SCAN_eV": -4.18, "final-state_part_in_r²SCAN_eV": -4.38}], "in_r²SCAN": {"bader_charge_without_and_with_the_hole_e": [1.44, 1.02], "species'_gain_of_bader_electrons_with_the_hole": 1.13, "correction_for_the_hole's_images_already_included_eV": 0.0}}, {"line": "O 1s", "atom": "O2", "which_is": "O, bonded to 3 Rh of the surface", "atoms_like_it_with_itself": 1, "bond_lengths_ang": {"surface Rh": [1.96, 1.96, 2.01]}, "height_over_the_clean_face's_outermost_heavy_atom_ang": 1.3, "binding_energy_eV": {"r²SCAN": 529.83, "RPBE": 529.97, "PBEsol": 530.21}, "shifts": [{"from": "free RuO4's O bonded to Ru", "eV": {"r²SCAN": -4.35, "RPBE": -4.21, "PBEsol": -3.92}, "initial-state_part_in_r²SCAN_eV": -0.71, "final-state_part_in_r²SCAN_eV": -3.64}], "in_r²SCAN": {"bader_charge_without_and_with_the_hole_e": [-0.74, -0.61], "species'_gain_of_bader_electrons_with_the_hole": 0.9, "correction_for_the_hole's_images_already_included_eV": 0.0}}, {"line": "O 1s", "atom": "O3", "which_is": "O in O3Ru, bonded to Ru, and to Rh of the surface", "atoms_like_it_with_itself": 2, "bond_lengths_ang": {"Ru": [1.8], "surface Rh": [1.97]}, "height_over_the_clean_face's_outermost_heavy_atom_ang": 2.1, "binding_energy_eV": {"r²SCAN": 529.59, "RPBE": 529.72, "PBEsol": 529.93}, "shifts": [{"from": "free RuO4's O bonded to Ru", "eV": {"r²SCAN": -4.59, "RPBE": -4.46, "PBEsol": -4.2}, "initial-state_part_in_r²SCAN_eV": -1.12, "final-state_part_in_r²SCAN_eV": -3.47}], "in_r²SCAN": {"bader_charge_without_and_with_the_hole_e": [-0.73, -0.57], "species'_gain_of_bader_electrons_with_the_hole": 0.89, "correction_for_the_hole's_images_already_included_eV": 0.0}}, {"line": "O 1s", "atom": "O4", "which_is": "O in O3Ru, bonded to Ru", "atoms_like_it_with_itself": 1, "bond_lengths_ang": {"Ru": [1.67]}, "height_over_the_clean_face's_outermost_heavy_atom_ang": 3.3, "binding_energy_eV": {"r²SCAN": 529.25, "RPBE": 529.36, "PBEsol": 529.51}, "shifts": [{"from": "free RuO4's O bonded to Ru", "eV": {"r²SCAN": -4.94, "RPBE": -4.83, "PBEsol": -4.61}, "initial-state_part_in_r²SCAN_eV": -1.36, "final-state_part_in_r²SCAN_eV": -3.58}], "in_r²SCAN": {"bader_charge_without_and_with_the_hole_e": [-0.61, -0.51], "species'_gain_of_bader_electrons_with_the_hole": 0.94, "correction_for_the_hole's_images_already_included_eV": 0.0}}, {"line": "Rh 3d5/2", "atom": "Rh5", "which_is": "surface Rh bonded to 9 Rh, and to O and Ru of the species", "atoms_like_it_with_itself": 1, "bond_lengths_ang": {"Rh": "2.67 to 2.80", "species O": [2.01], "species Ru": [2.62]}, "height_over_the_clean_face's_outermost_heavy_atom_ang": 0.1, "binding_energy_eV": {"r²SCAN": 307.21, "RPBE": 307.19, "PBEsol": 307.19}, "shifts": [{"from": "the substrate's own line", "eV": {"r²SCAN": -0.01, "RPBE": -0.03, "PBEsol": -0.03}, "initial-state_part_in_r²SCAN_eV": -0.11, "final-state_part_in_r²SCAN_eV": 0.1}], "in_r²SCAN": {"bader_charge_without_and_with_the_hole_e": [0.18, 0.04], "correction_for_the_hole's_images_already_included_eV": 0.0}}, {"line": "Rh 3d5/2", "atom": "Rh6", "which_is": "surface Rh bonded to 9 Rh, and to O of the species", "atoms_like_it_with_itself": 4, "bond_lengths_ang": {"Rh": "2.63 to 2.82", "species O": [1.97]}, "height_over_the_clean_face's_outermost_heavy_atom_ang": 0.1, "binding_energy_eV": {"r²SCAN": 307.19, "RPBE": 307.17, "PBEsol": 307.16}, "shifts": [{"from": "the substrate's own line", "eV": {"r²SCAN": -0.03, "RPBE": -0.05, "PBEsol": -0.05}, "initial-state_part_in_r²SCAN_eV": -0.13, "final-state_part_in_r²SCAN_eV": 0.1}], "in_r²SCAN": {"bader_charge_without_and_with_the_hole_e": [0.2, 0.06], "range_of_the_like_atoms'_initial-state_shifts_from_this_one_eV": [-0.06, 0.17], "correction_for_the_hole's_images_already_included_eV": 0.0}}], "agreement_of_the_functionals": {"shifts_whose_sign_they_agree_on": 4, "shifts_whose_sign_they_disagree_on": 0, "other_shifts_within_0.1_eV_of_zero_in_one_or_more": 2, "their_mean_span": "0.32 eV, or 9% of the shifts' mean size"}, "clean_face's_top_atoms'_binding_energies_in_r²SCAN_eV": ["Rh bonded to 9 Rh, 0.0 Å deep: 306.79", "Rh bonded to 12 Rh, 2.2 Å deep: 307.41"], "structure": {"about": "In Å, with z along the outward normal. The atoms with lines are numbered, and the rest of the species and the slab's nearest atoms follow.", "cell_ang": [[10.714, 0.0, 0.0], [-5.357, 9.279, 0.0], [0.0, 0.0, 20.0]], "atoms": ["Ru1 0.00 0.00 0.00", "O2 -1.71 -2.26 -1.00", "O3 -1.64 0.71 -0.20", "O4 0.39 -1.25 1.04", "Rh5 -0.26 -1.47 -2.15", "Rh6 -1.68 0.94 -2.15", "O 1.17 1.35 -0.28", "Rh -3.02 -1.44 -2.20", "Rh -1.62 -3.80 -2.20", "Rh 1.14 0.92 -2.20", "Rh -2.98 3.22 -2.28", "Rh -4.32 0.88 -2.28", "Rh 2.41 -1.45 -2.26", "Rh -2.94 1.64 -4.41", "Rh 1.11 -3.78 -2.28", "Rh -0.29 3.24 -2.28", "Rh 1.05 -0.65 -4.38", "Rh -0.28 -2.97 -4.42", "Rh -0.28 1.64 -4.40", "Rh -1.62 -0.66 -4.41", "Rh -2.94 -6.04 -2.29", "Rh 1.00 5.50 -2.28", "Rh -6.93 0.89 -2.28"]}, "run_times": ["the ground state of a slab in VASP, in PBEsol and then RPBE and then r²SCAN (69 atoms): 1,987 s on 16 vCPUs (AMD EPYC).", "a core hole of a slab in VASP, in PBEsol and then RPBE and then r²SCAN, 6 runs (69 atoms): 1,748 to 2,426 s each on 16 vCPUs (AMD EPYC)."]}